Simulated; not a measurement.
{"formula": "LaBC", "space_group": "P2_12_12_1", "property": "orbital make-up of the electronic states", "method": {"name": "r²SCAN, with Löwdin's projections of the states", "program": "our DFT code", "known_error": "In our tests on 61 crystals, our DFT code and VASP agreed within 0.05 eV on a centre and 1 point on a share nine times in ten, but another choice of orbitals often changes a share by 10 to 60% of itself, and typically moves a centre by 0.1 eV, or by 0.3 for an early metal's d and 0.7 for a metal's p."}, "notes": ["Our DFT code projects the states on free atoms' orbitals, made orthogonal by Löwdin's method, and our own script averages over energy, so counts and shares are approximate.", "A shell's centre is the mean energy of the middle 80% of its filled states, over all its element's atoms, and its marks are the means around their 10% and 90% points. Its count includes its share of the bonds, so a formally empty shell has one too.", "Energies are from the Fermi level, and states are counted down to −12 eV, or −17 for La 5d, B 2p and C 2p. A shell may have gaps between its marks, so its centre is a mean and needn't be a level. Weight in a distant band can pull a mark far out, and the centre too.", "Densities of states are of both spins, and are converged to about 5%, except beside narrow peaks and in dips. Those at the Fermi level are averaged over about 0.1 eV, so beside a steep edge they take in its tail.", "The rest of the states lies in shells that aren't named, such as most elements' outer s, or in no orbital, as between the atoms. Most metals' empty p shells aren't projected on, so their neighbours' counts and shares take in part of that weight.", "The d shell of La is wide enough to take in part of the neighbours' states, so its weight in the filled states and at the Fermi level can be too high.", "The f shell of La is empty in the free atom, so its count is mixed in from other states, and its weight in the filled states and at the Fermi level depends much on the projection."], "structure": {"cell": {"a": 8.688, "b": 8.731, "c": 12.401}, "sites": [["La", "4a", 0.0527, 0.0967, 0.1425], ["La", "4a", 0.0606, 0.6956, 0.6299], ["La", "4a", 0.1575, 0.9934, 0.4216], ["La", "4a", 0.1634, 0.5933, 0.9038], ["La", "4a", 0.2446, 0.2905, 0.6756], ["B", "4a", 0.0191, 0.8862, 0.9616], ["B", "4a", 0.0594, 0.3003, 0.3207], ["B", "4a", 0.0965, 0.9676, 0.7441], ["B", "4a", 0.1182, 0.3956, 0.2142], ["B", "4a", 0.1839, 0.311, 0.9945], ["C", "4a", 0.0225, 0.3072, 0.4372], ["C", "4a", 0.0563, 0.8898, 0.8455], ["C", "4a", 0.1381, 0.9994, 0.6326], ["C", "4a", 0.1462, 0.3919, 0.0955], ["C", "4a", 0.2485, 0.2972, 0.8863]], "relaxed_in": "r²SCAN", "starting_structure": "a calculated one from the Materials Project"}, "values": {"filled_shells": {"La 5d": {"electrons_per_atom": 1.8, "centre_eV": -2.98, "lower_mark_eV": -9.1, "upper_mark_eV": -0.5}, "La 4f": {"electrons_per_atom": 0.2, "centre_eV": -2.2, "lower_mark_eV": -5.6, "upper_mark_eV": -0.3}, "B 2p": {"electrons_per_atom": 2.3, "centre_eV": null, "lower_mark_eV": null, "upper_mark_eV": -1.4}, "C 2p": {"electrons_per_atom": 3.3, "centre_eV": -4.25, "lower_mark_eV": -8.5, "upper_mark_eV": -1.8}}, "states_at_the_fermi_level_per_eV_per_atom": 0.31, "mean_states_per_eV_per_atom_in_ranges_from_the_fermi_level": {"−1.5 to 0 eV": 0.26, "−0.3 to 0 eV": 0.22, "0 to 0.3 eV": 0.3, "0 to 1.5 eV": 0.47}, "shares_at_the_fermi_level_percent": {"La 5d": 57, "B 2p": 15, "C 2p": 11, "La 4f": 10, "the rest": 7}, "states_at_the_fermi_level_per_eV_per_atom_of_its_element": {"La 5d": 0.53, "La 4f": 0.09, "B 2p": 0.14, "C 2p": 0.11}}, "ground_state": {"method": "r²SCAN", "program": "our DFT code", "energy_above_hull_meV_per_atom": 0, "magnetic_order": "none"}, "notes_on_the_results": {"notes": ["Part of B 2p lies far down, among the s bands, which pull its lower mark down to −11.9 eV, and can pull its centre too, which comes out at −5.02 eV, so neither is given as a value.", "Within 1.5 eV of the Fermi level the density of states, per eV and atom and averaged over about 0.1 eV, is highest (0.67) at the upper end of that range. Within 1.5 eV of the Fermi level it is lowest (0.16) at −0.25 eV."]}, "run_times": {"this_property": ["Our DFT code, r²SCAN single point with density of states (60 atoms, 48 k-points, 384-point k-mesh for the density of states): 23 min on 16 vCPUs (AMD EPYC)."]}}